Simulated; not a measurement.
{"material": "amorphous Al₅₁Si₂₉Ca₂₀ oxide", "nominal_atomic_percent": {"Al": 20.04, "Ca": 7.86, "O": 60.71, "Si": 11.39}, "how_its_cells_were_made": "The learned potential PET-MAD-S 1.6 cooled 6 melts of about 100 atoms (starting temperature 3600 to 4200 K) at 79 to 92 K/ps, with its pressure corrected to DFT's, to 45% of their starting temperature, and then to 300 K in a few ps. VASP, in r²SCAN+rVV10 without spin, then relaxed each glass's atoms and volume at 0 K. Springs kept the hot anions from pairing. So fast a quench leaves more disorder than a real glass has, and the composition may really crystallise or unmix.", "cell": "Number 1 of 6. One cell's values scatter about the glass's.", "atoms_in_the_cell": {"Al": 20, "Ca": 8, "O": 60, "Si": 11}, "structure": {"method": "A learned potential's quench, last relaxed in r²SCAN+rVV10 by our DFT code.", "cubic_cell_side_angstrom": 10.78, "positions_angstrom": {"Al": [[4.72, 10.13, 9.21], [10.09, 2.05, 6.72], [4.64, 10.12, 6.14], [9.19, 8.04, 7.86], [8.4, 2.13, 10.7], [7.18, 7.14, 4.04], [2.79, 0.83, 0.48], [4.9, 7.11, 2.32], [6.12, 7.5, 7.06], [10.14, 5.1, 7.43], [3.24, 7.49, 10.43], [5.55, 3.29, 5.72], [6.17, 7.69, 10.13], [2.88, 8.21, 7.57], [3.35, 4.8, 1.47], [7.59, 6.07, 1.18], [7.76, 5.04, 5.38], [7.86, 10.09, 9.46], [0.79, 3.29, 10.73], [1.53, 3.74, 7.12]], "Ca": [[8.27, 10.24, 5.94], [0.08, 0.19, 9.85], [6.47, 1.99, 3.12], [2.17, 5.94, 4.63], [10.2, 7.15, 10.7], [3.83, 2.13, 8.61], [6.81, 4.66, 8.68], [8.66, 10.15, 2.05]], "O": [[9.24, 5.78, 1.61], [3.57, 6.05, 2.65], [8.77, 1.15, 3.49], [0.45, 5.72, 3.37], [3.26, 5.58, 10.62], [1.65, 10.3, 0.71], [7.31, 0.31, 8.12], [1.82, 7.75, 0.64], [5.95, 6.73, 8.64], [4.61, 8.4, 6.79], [5.24, 3.34, 9.78], [1.64, 9.49, 7.8], [3.47, 10.21, 4.88], [6.12, 10.3, 5.2], [1.85, 3.75, 1.45], [0.92, 10.21, 5.21], [7.71, 7.46, 0.15], [9.33, 9.13, 9.25], [6.54, 6.4, 2.55], [6.07, 2.74, 7.3], [10.59, 0.5, 7.4], [9.37, 3.73, 3.23], [2.28, 7.98, 5.68], [7.01, 2.51, 0.95], [2.36, 2.35, 6.42], [4.18, 0.56, 10.31], [1.8, 1.92, 10.2], [10.08, 8.85, 6.59], [10.59, 2.4, 5.13], [8.51, 4.76, 6.88], [4.65, 1.99, 4.88], [4.02, 4.22, 5.72], [0.44, 1.88, 2.69], [2.39, 3.28, 3.92], [9.79, 6.51, 8.43], [6.26, 9.4, 9.75], [7.6, 8.4, 7.21], [6.38, 10.6, 2.52], [5.25, 8.3, 3.57], [2.35, 6.8, 8.67], [7.71, 8.81, 3.89], [2.71, 4.14, 8.37], [4.52, 0.15, 7.66], [7.98, 2.67, 9.06], [6.82, 3.77, 4.7], [10.02, 2.62, 0.16], [3.7, 8.7, 9.24], [0.87, 5.22, 6.48], [4.83, 7.55, 0.58], [3.0, 1.47, 2.08], [1.91, 8.91, 3.09], [8.54, 0.37, 10.71], [0.82, 4.91, 9.97], [8.37, 1.84, 6.49], [6.58, 6.46, 5.6], [8.64, 6.01, 4.16], [10.7, 3.32, 7.79], [4.78, 3.78, 1.61], [10.43, 8.87, 1.52], [6.79, 4.92, 0.18]], "Si": [[2.25, 5.33, 9.33], [1.26, 8.97, 1.58], [3.28, 2.83, 5.19], [1.91, 2.51, 2.57], [9.94, 2.26, 3.67], [6.22, 9.6, 3.72], [9.76, 5.31, 3.09], [5.87, 3.58, 0.43], [7.39, 1.88, 7.77], [0.49, 9.93, 6.76], [2.18, 9.29, 4.67]]}}, "density": {"method": "The volume that VASP's r²SCAN+rVV10 gave after the learned potential's quench.", "known_error": "It was 4% from the measured density (root mean square) in 45 oxide glasses and dense films.", "g_per_cm3": 2.82}, "thermal_conductivity": {"method": "Calculated by the harmonic theory of Allen and Feldman, in r²SCAN+rVV10 without spin, by our plane-wave PAW DFT code. That relaxed the cell's atoms again at its volume, to 0.003 eV/Å, and found its force constants by perturbation theory, at 500 eV and Γ. They were interpolated to 4×4×4 wavevectors, with the long-ranged forces of the Born charges. A mode's diffusivity sums its couplings to the others by the heat flux, and we gave that sum's delta function a Gaussian's standard deviation of 1.4 meV, which is four spacings of the lower half of the modes. The modes have Bose–Einstein statistics, and the structure is frozen at every temperature. Anharmonicity, the long free paths of sound waves, any electrons' heat and a film's interfaces are left out.", "known_error": "It usually reads low, and it failed its check on films. For about 55 bulk oxide glasses at room temperature, it gave a median 0.8 of the measured value, and 0.65 to 1.1 for eight in ten. About a quarter of those were measured as diffusivities, which we multiplied by our own heat capacities. For 19 oxide and nitride films the median was 0.8 too, but that range was 0.5 to 1.6, and it predicted the changes between one laboratory's films no better than assuming none. In–Zn and In–Ga–Zn oxides read 0.45 to 0.75, and no oxide of Hf or Zr could be checked. Other temperatures are nearly unchecked, and the cold values can be much lower still, as Si₃N₄'s was at 100 K.", "at_300_k_w_per_m_k": 0.994, "along_x_y_and_z_at_300_k_w_per_m_k": [1.02, 0.931, 1.03], "by_temperature_w_per_m_k": {"100 K": 0.483, "150 K": 0.685, "200 K": 0.824, "250 K": 0.922, "300 K": 0.994, "400 K": 1.09, "500 K": 1.14, "600 K": 1.18}}, "dielectric_response": {"method": "Perturbation theory in r²SCAN+rVV10 by our DFT code, on a shifted 2×2×2 mesh, with the ions' part from the harmonic modes at Γ. One soft mode can dominate that part in a cell.", "known_error": "These weren't themselves checked against measurements. In 356 oxide cells both constants were a median 2% above those of a method in VASP, whose static constant erred by about 25% against measured oxides. That one was 1.6 to 1.8 times too high for five of nine films with much La or Zr, and only 0.4 to 0.6 of the four highest measured constants, those of Nb₂O₅, SrTa₂O₆, LaLuO₃ and a bismuth borate.", "electronic_dielectric_constant": 2.63, "static_dielectric_constant": 7.48, "mean_born_charges_e": {"Al": 2.62, "Ca": 2.37, "O": -1.75, "Si": 3.06}}, "run_times": ["r²SCAN+rVV10 relaxation, perturbation theory with a field and Allen–Feldman sums in our DFT code (99 atoms): 405 s on 16 vCPUs (AMD EPYC)."]}